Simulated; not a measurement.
{"formula": "K4BrCl3", "space_group": "Cmmm", "property": "band gap", "method": {"name": "HSE06, without phonons or spin–orbit coupling, but for the values that name the coupling", "program": "dft"}, "structure": {"cell": {"a": 8.931, "b": 12.627, "c": 4.464}, "sites": [["K", "4g", 0.2417, 0, 0], ["K", "4j", 0, 0.2459, 0.5], ["Br", "2c", 0.5, 0, 0.5], ["Cl", "2d", 0, 0, 0.5], ["Cl", "4e", 0.25, 0.25, 0]], "relaxed_in": "r²SCAN+rVV10", "starting_structure": "a calculated one from the Alexandria database"}, "values": {"band_gap_eV": 6.09, "gap_type": "direct", "valence_top_at": "Γ", "conduction_bottom_at": "Γ", "least_direct_gap_eV": 6.09, "band_gap_with_spin_orbit_eV": 5.99}, "ground_state": {"method": "r²SCAN+rVV10", "program": "dft", "energy_above_hull_meV_per_atom": 4, "band_gap_eV": 5.4, "magnetic_order": "none"}, "notes_on_the_results": {"notes": ["The gap with spin–orbit coupling is HSE06's, less the 0.10 eV that the coupling takes from the gap in r²SCAN on this structure."], "on_the_method": {"known_error": "In our tests on 19 halides to which it gave over 6 eV, HSE06 was 2 eV narrower than the measured gap on average."}}, "run_times": {"this_property": ["HSE06 single point with band energies (8 atoms, 45 k-points, bands at 6 k-points): 15 s on 16 vCPUs (Intel Xeon).", "r²SCAN single point, 2 runs (8 atoms): 6 s (144 k-points) and 7 s (45 k-points) on 4 vCPUs (Intel Xeon).", "r²SCAN single point with band energies, 2 runs (8 atoms, 45 k-points): 7 s (bands at 4 k-points) and 8 s (bands at 63 k-points) on 4 vCPUs (Intel Xeon).", "r²SCAN+SOC single point with band energies (8 atoms, 45 k-points, with a search for the band edges over many further k-points): 8 s on 16 vCPUs (Intel Xeon).", "Together these used 8.0 vCPU-minutes.", "Of these, the runs added for a study of the band edges with spin–orbit coupling (methods run: r²SCAN, r²SCAN+SOC) used 4.0 vCPU-minutes.", "A calculation may also rest on runs that weren't added for it."]}}